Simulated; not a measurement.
{"formula": "Mn2SnS4", "space_group": "P2/m", "property": "Mössbauer parameters", "of": {"nucleus": "119Sn"}, "method": {"name": "r²SCAN", "program": "dft", "known_error": "In our tests its isomer shifts missed 27 measured ones by 0.12 mm/s on average, and its splittings were typically a quarter off, and too large for tin(II)."}, "notes": ["The parameters are for atoms at rest. Velocities are for the γ ray of 23.87 keV. The splitting has the sign of eQVzz, for the excited level's tabulated quadrupole moment Q of −132 mb (Stone, IAEA, INDC(NDS)-0833, 2021).", "The hyperfine field rests on the calculated magnetic order, leaves out its orbital and dipolar parts, and isn't given as a value. At Sb in Pd₂MnSb it was 15% too large (Phys. Rev. C 13, OSTI 7362589).", "The isomer shift is against CaSnO₃ or SnO₂, from the density at the nucleus by a straight line that is fitted to the measured shifts of 27 sites. How well it ranks similar crystals hasn't been tested.", "Spin–orbit coupling is left out, which can move the gradients at and beside Sn. In our tests it moved some heavy elements' by next to nothing, and Bi's in Bi₂Se₃ by over half.", "The gradients are those of the magnetic state, whose order, uneven filling of the orbitals or slight distortion can give a site a gradient or an asymmetry that the structure's symmetry forbids.", "The remaining notes are on the crystal's structure and ground state.", "Without a U, r²SCAN can turn an insulating sulfide or selenide with moments into a metal, as r²SCAN did GaV₄S₈ in our tests, though most such metals had no gap in HSE06 either.", "r²SCAN can give a metal moments that are too large, or that the real one lacks, and can choose the wrong order."], "values": {"sites": {"Sn": {"isomer_shift_mm_per_s": 3.03, "quadrupole_splitting_mm_per_s": -0.23, "Vzz_1e21_V_per_m2": 2.59, "asymmetry": 0.68, "Vzz_axis": "at 76° to its shortest bond (to S)", "contact_hyperfine_field_T": null}}}, "structure": {"cell": {"a": 6.29, "b": 3.601, "c": 6.641, "beta": 108.09}, "sites": [["Mn", "1a", 0, 0, 0], ["Mn", "1e", 0.5, 0.5, 0], ["Sn", "1f", 0, 0.5, 0.5], ["S", "2m", 0.2648, 0, 0.7654], ["S", "2n", 0.2222, 0.5, 0.2028]], "relaxed_in": "r²SCAN", "starting_structure": "a calculated one from the Materials Project"}, "ground_state": {"method": "r²SCAN", "program": "dft", "energy_above_hull_meV_per_atom": 106, "magnetic_order": "ferromagnetic"}, "notes_on_the_results": {"notes": ["At Sn the calculation gives a contact hyperfine field of −233.0 T, counted as positive along the crystal's net spin moment.", "By Löwdin's projections, Sn's valence shell holds 1.64 s and 1.73 p electrons, of which the p orbital along the axis of Vzz holds 0.57 electrons, and the two across it 0.58 each on average. These counts move charge from anions to cations, so they compare only between sites with like neighbours, and to about 0.03 electron. In our tests an imbalance of under 0.2 electron followed the gradient poorly. In a few test crystals an s electron was worth about +3.6 mm/s of shift, and a p electron −0.4.", "The remaining notes are on the crystal's structure and ground state.", "Another structure of this formula, one from the Materials Project in space group Cmmm, lies 86 meV per atom below the crystal."]}, "run_times": {"this_property": ["r²SCAN single point with electric field gradients, 2 runs (7 atoms, spin-polarised): 59 s (1,260 k-points) and 1.7 min (2,808 k-points) on 16 vCPUs (AMD EPYC).", "r²SCAN single point (7 atoms, 768 k-points, spin-polarised): 54 s on 16 vCPUs (AMD EPYC).", "Together these used 57 vCPU-minutes."]}}